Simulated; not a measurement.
{"formula": "Ti3TaC4", "space_group": "Pm-3m", "property": "relaxed structure and formation energy", "method": {"name": "r²SCAN", "program": "dft", "known_error": "On alloys and other crystals with few anions or none in our tests, it missed measured formation enthalpies by 0.05 eV per atom and volumes by 1.5% on average. Its competing phases and elements may have used any of our builds. Put on one zero, their energies agreed within 0.13 meV per atom in nine of ten, but about one magnetic run in fifty ended in another state."}, "notes": ["A learned potential took the relaxation's first steps, and DFT finished it. No distortion of lower symmetry was looked for, except any that an order of spins or orbitals brings, so the crystal may be unstable against one.", "The values with spin–orbit coupling rest on a further run, with no atom moved. All the others leave it out.", "The hull is built from a list of measured and predicted phases of these elements, in the same method. Most of those were relaxed by a learned potential and then loosely by DFT, which in a few left the potential's cell as it was.", "In our tests the cohesive energies of 22 transition metals missed by 0.4 eV per atom on average, and a compound carries its elements' errors in proportion.", "The states at the Fermi level are averaged over about 0.1 eV.", "A label such as C1 counts that element's sites, in the structure's order.", "The formation energy is relative to ω-Ti (lower in r²SCAN than its usual form), bcc Ta and graphite."], "caution": "Some of these results are doubtful; see the notes after them.", "values": {"formation_energy_eV_per_atom": -0.964, "energy_above_hull_meV_per_atom": 0, "cohesive_energy_eV_per_atom": 7.52, "band_gap_eV": 0.0, "states_at_fermi_level_per_eV_per_atom": 0.21, "unenhanced_sommerfeld_coefficient_mJ_per_K2_per_mol_of_atoms": 0.49, "density_g_per_cm3": 7.43, "volume_Å3_per_atom": 10.4, "magnetic_order": "none", "formation_energy_with_spin_orbit_eV_per_atom": -0.963, "band_gap_with_spin_orbit_eV": 0.0, "states_at_fermi_level_with_spin_orbit_per_eV_per_atom": 0.21, "dimensions_of_bonding": 3, "is_polar": false, "nearest_neighbours_Å": {"Ta–C": 2.18, "Ti–C": 2.18}, "neighbours": {"Ti": "6 C at 2.18 Å, 8 Ti at 3.09 Å and 4 Ta at 3.09 Å [TiC₆ octahedron]", "Ta": "6 C at 2.18 Å and 12 Ti at 3.09 Å [TaC₆ octahedron]", "C1": "6 Ti at 2.18 Å", "C2": "4 Ti at 2.18 Å and 2 Ta at 2.18 Å"}, "lowest_mixture_of_other_formulas": [{"formula": "Ti4TaC5", "space_group": "I4/m", "share_of_atoms": 0.625, "formation_energy_eV_per_atom": -0.974, "structure_is_by_analogy": true}, {"formula": "Ti2TaC3", "space_group": "Pnma", "share_of_atoms": 0.375, "formation_energy_eV_per_atom": -0.95, "structure_is_from": "Alexandria"}], "energy_above_that_mixture_meV_per_atom": 0}, "structure": {"cell": {"a": 4.366}, "sites": [["Ti", "3c", 0, 0.5, 0.5], ["Ta", "1a", 0, 0, 0], ["C", "1b", 0.5, 0.5, 0.5], ["C", "3d", 0.5, 0, 0]], "relaxed_in": "r²SCAN", "before_relaxation": {"source": "a calculated one, made by putting other elements into a structure from the Materials Project or the Crystallography Open Database and relaxing it with the learned potential PET-OMat", "space_group": "Pm-3m", "cell": {"a": 4.377}, "sites": [["Ti", "3c", 0, 0.5, 0.5], ["Ta", "1a", 0, 0, 0], ["C", "1b", 0.5, 0.5, 0.5], ["C", "3d", 0.5, 0, 0]]}}, "notes_on_the_results": {"notes": ["Through its 6 C, Ti shares edges with 8 Ti and 4 Ta, and corners with 6 Ti (Ti–C–Ti 180°). Through its 6 C, Ta shares edges with 12 Ti, and corners with 6 Ta (Ta–C–Ta 180°).", "Another structure of this formula, one from Alexandria in space group Cmmm, lies 2 meV per atom above the crystal, which counts as a tie, and has nearly the same volume.", "The relaxed crystal is itself among the listed phases, one from our own calculations.", "No lower state came from starting with parallel spins."]}, "run_times": {"relaxation_and_ground_state": ["r²SCAN single point, 5 runs (8 atoms): from 4 s (108 k-points, spin-polarised) to 7 s (500 k-points, spin-polarised, light settings) on 4 vCPUs (Intel Xeon), summing to 27 s.", "r²SCAN relaxation (8 atoms, 500 k-points, 5 steps): 6 s on 4 vCPUs (Intel Xeon 6975P-C).", "r²SCAN single point with band energies (8 atoms, 9×9×9 k-mesh, bands at 118 k-points): 7 s on 4 vCPUs (AMD EPYC 9R45).", "r²SCAN single point with density of states (8 atoms, 256 k-points, 2,048-point k-mesh for the density of states): 10 s on 4 vCPUs (Intel Xeon Platinum 8375C).", "r²SCAN+SOC single point with density of states (8 atoms, 256 k-points, 2,048-point k-mesh for the density of states): 21 s on 4 vCPUs (Intel Xeon Platinum 8488C).", "Together these used 4.7 vCPU-minutes."]}}